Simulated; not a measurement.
{"film": "hydrogenated amorphous silicon carbonitride (SiCN:H) with 39% H", "gas": "Kr", "method": "Plane-wave PAW DFT in VASP 6.6.1, at Γ, in fixed periodic cells with one neutral molecule or atom of the gas. The learned potential PET-MAD-S 1.6, with D3, proposed the sites and paths, and chose the optimiser's steps. Any structure here was then relaxed on r²SCAN+rVV10's own forces, with a cutoff of 400 eV and VASP's standard PAW datasets for most non-metals. Those settings also gave the vibrations, and leave multiple bonds such as N₂'s about 1% too long. Energies are single points at those structures, with more accurate datasets and a cutoff of 600 eV, in r²SCAN+rVV10, rev-vdW-DF2, PBE0-D3(BJ) and r²SCAN. The last lacks long-range dispersion, and any of them may prefer another site or path than the first's. Spin is assumed to be absent. Energies have no zero-point or thermal term, unless they say so.", "cells": "The film is modelled by 5 periodic cells, with no surface, which were chosen from 12 for a low energy and a wide gap. Each was built from chosen groups, with no dangling bond, by Wooten, Winer and Weaire's bond switching on our own rough springs, at a chosen 1.9 g/cm³, so its chemistry is assumed, and a deposited film has more defects. The learned potential PET-MAD-S 1.6 then relaxed each, with or without a brief anneal, and kept whichever of 50 or more local disturbances lowered it, and r²SCAN+rVV10 relaxed it to zero stress. This case tried 5 of them, with their atoms relaxed again in VASP.", "check_against_measurements": "This case has no verdict of its own. r²SCAN+rVV10's medians, with zero-point energy, were compared with measurements by marks that were set beforehand. For He, Ne, H₂, O₂, Ar and N₂ in plain, melt-quenched amorphous SiO₂ they're 0.07 eV from silica glass's heats of solution on average, and five bind too strongly. That passes the mark of 0.1 eV, but is 64% of their mean size, so it shows little more than that they're small. SiO₂ of ordinary density that was built by bond switching does the same.", "known_errors": "These are in r²SCAN+rVV10, with percentages of the values' mean size. A case's cells scatter by 0.12 eV (33%) on average, as a standard deviation, so a median of five is itself rough. In cells of 22 films, nearly all of light elements, eight k-points, relaxing at the final settings, or single points in a second code (our DFT code) each moved the value by at most 0.006 eV (under 2%) on average, as did eight copies of the cell with one molecule, in the learned potential. A harder search from another seed found a site more than 0.05 eV lower in 1 of 30 cells, by 0.38 eV (57% of that one).", "film_alone": {"atoms_in_a_cell": {"Si": 36, "N": 22, "C": 28, "H": 54}, "density_g_per_cm3": 1.9, "median_gap_at_Γ_eV": {"r²SCAN+rVV10": 3.89, "rev-vdW-DF2": 3.31, "PBE0-D3(BJ)": 5.46, "r²SCAN": 3.99}}, "definitions": "A cell's energy of solution is that of moving one molecule or atom from the vacuum to the lowest site found in that cell, and is negative where it binds. The gas has to stay whole, with no new covalent bond, though it may bind to a metal's ion, and H₂O, NH₃, HF and H₂ to any cation. The potential relaxed it from dozens of starts in each cell, and r²SCAN+rVV10 from the lowest few of those. A real film also has rare sites that cells so small lack, which could hold the first of a gas more tightly. The gas's vibrations are harmonic, with the film held. One whose force constant is negative or under 0.05 eV/Å² is listed as soft, and is raised to that wherever it's used. The film's strain energy is that of its atoms as they stand, with the gas taken away, minus the relaxed film's. Two of the film's atoms count as bonded up to 0.33 Å beyond their covalent radii's sum, but not a metal to a metal, Si or Ge, nor two cations that only share an edge. A bond is listed as broken or made only if their distance also changes by more than 0.5 Å.", "cells_with_a_value": 5, "median_energy_of_solution_eV": {"r²SCAN+rVV10": -0.26, "rev-vdW-DF2": -0.23, "PBE0-D3(BJ)": -0.26, "r²SCAN": -0.01}, "methods_with_dispersion_agree": {"on_the_sign": true, "spread_eV": 0.03, "as_a_percent_of_r²SCAN+rVV10's": 12}, "r²SCAN+rVV10's_median_with_the_gas's_zero-point_energy_eV": -0.25, "by_cell": {"cell 1": {"energy_above_the_free_gas_eV": {"r²SCAN+rVV10": -0.29, "rev-vdW-DF2": -0.3, "PBE0-D3(BJ)": -0.32, "r²SCAN": -0.07}, "r²SCAN+rVV10": {"zero-point_energy_above_the_free_gas's_eV": 0.01, "gas's_wavenumbers_per_cm": [20, 20, 60], "nearest_contacts_Å": "Kr···H 2.85, Kr···H 2.91, Kr···H 3.08, Kr···H 3.21, Kr···H 3.26, Kr···H 3.35", "gas's_Bader_charge": 0.0, "from_its_centre_to_the_untouched_film's_nearest_atom_Å": 2.82, "film's_largest_move_Å": "H 0.08", "film's_strain_energy_eV": 0.0, "film's_bonds_changed": "none", "film's_atoms_within_4_Å_of_that_centre": "H 2.84 0.16 0.06; H -2.62 0.15 -1.25; H -1.87 2.31 0.79; H -2.34 -2.17 -0.40; H 2.02 -0.99 2.37; H 0.88 3.09 0.97; H -3.12 0.05 1.33; H -0.16 -1.11 3.23; H 2.66 1.78 -1.60; H 0.79 1.93 2.93; C 3.74 0.45 0.61; H -0.17 -3.83 -0.42; H 3.43 0.58 1.66; H -0.48 -3.27 -2.05; H -1.44 -3.08 1.95; H 1.34 2.07 -3.07; C -3.39 0.21 -2.02; N -2.47 3.09 0.52"}}, "cell 2": {"energy_above_the_free_gas_eV": {"r²SCAN+rVV10": -0.26, "rev-vdW-DF2": -0.23, "PBE0-D3(BJ)": -0.26, "r²SCAN": -0.01}, "r²SCAN+rVV10": {"zero-point_energy_above_the_free_gas's_eV": 0.01, "gas's_wavenumbers_per_cm": [30, 50, 60], "nearest_contacts_Å": "Kr···H 2.75, Kr···H 2.90, Kr···H 3.13, Kr···H 3.14, Kr···H 3.21, Kr···H 3.25", "gas's_Bader_charge": 0.0, "from_its_centre_to_the_untouched_film's_nearest_atom_Å": 2.71, "film's_largest_move_Å": "H 0.07", "film's_strain_energy_eV": 0.01, "film's_bonds_changed": "none", "film's_atoms_within_4_Å_of_that_centre": "H 0.64 -1.76 2.02; H -2.26 1.22 -1.33; H 0.36 1.97 2.40; H 2.15 -2.05 -1.03; H 0.84 2.25 -2.14; H 2.27 1.22 -1.98; H 1.45 -1.46 -2.54; H -1.68 1.84 2.12; H -1.27 3.04 -0.95; H -3.12 1.44 0.21; H 2.75 0.13 2.12; C -3.23 1.13 -0.83; N 0.71 2.85 2.02; H -3.49 0.06 -0.84; C 1.83 -2.35 -2.03; H -1.92 0.39 3.10; C 0.46 -1.94 3.08; C 1.94 2.25 -2.18; H -0.55 -1.56 3.30; H 1.00 -3.05 -1.93; N -1.44 3.63 -0.14; H 3.16 2.11 1.02; Si -0.08 3.86 0.89; C -2.22 1.43 2.97"}}, "cell 3": {"energy_above_the_free_gas_eV": {"r²SCAN+rVV10": -0.03, "rev-vdW-DF2": 0.04, "PBE0-D3(BJ)": -0.06, "r²SCAN": 0.25}, "r²SCAN+rVV10": {"zero-point_energy_above_the_free_gas's_eV": 0.01, "gas's_wavenumbers_per_cm": [70, 80, 90], "nearest_contacts_Å": "Kr···H 2.42, Kr···H 2.59, Kr···H 2.62, Kr···H 2.93, Kr···H 2.94, Kr···H 3.17", "gas's_Bader_charge": 0.0, "from_its_centre_to_the_untouched_film's_nearest_atom_Å": 2.37, "film's_largest_move_Å": "H 0.17", "film's_strain_energy_eV": 0.04, "film's_bonds_changed": "none", "film's_atoms_within_4_Å_of_that_centre": "H 0.51 -0.14 2.37; H -2.25 -0.97 -0.83; H 0.62 2.33 -1.04; H -2.07 -0.12 2.07; H 0.53 -2.42 -1.58; H 1.53 2.75 0.41; H 0.37 -2.68 1.68; N 0.50 -0.65 3.24; C 1.01 3.16 -0.45; N 2.10 -0.49 -2.57; N 3.36 -1.06 -0.02; C -3.30 -0.73 -1.04; Si 3.36 -0.11 -1.44; N -3.07 2.09 -0.06; C -3.16 -0.07 1.97; Si 1.65 -2.19 -2.53; H -2.63 2.57 0.72; H 0.14 3.75 -0.13; Si -3.76 0.54 0.30; H -3.25 -0.19 -1.99; N 3.46 1.48 -0.97; H 3.07 1.48 1.91; H -1.64 -1.79 -3.09; H -1.89 -3.35 -0.87; Si 0.48 -2.36 3.13"}}, "cell 4": {"energy_above_the_free_gas_eV": {"r²SCAN+rVV10": -0.13, "rev-vdW-DF2": -0.11, "PBE0-D3(BJ)": -0.14, "r²SCAN": 0.12}, "r²SCAN+rVV10": {"zero-point_energy_above_the_free_gas's_eV": 0.01, "gas's_wavenumbers_per_cm": [50, 60, 70], "nearest_contacts_Å": "Kr···H 2.80, Kr···H 2.81, Kr···H 2.81, Kr···H 2.97, Kr···H 2.97, Kr···H 3.09", "gas's_Bader_charge": 0.0, "from_its_centre_to_the_untouched_film's_nearest_atom_Å": 2.17, "film's_largest_move_Å": "H 1.89", "film's_strain_energy_eV": 0.08, "film's_bonds_changed": "none", "film's_atoms_within_4_Å_of_that_centre": "H -1.67 1.58 -1.60; H -0.28 -2.07 1.87; H 2.25 0.24 -1.67; H -1.52 -1.52 -2.05; H -2.17 1.38 1.49; H 0.38 3.03 -0.45; H -2.33 -0.49 2.10; H 1.67 1.04 2.51; H 0.83 -2.98 0.84; H 0.78 2.92 1.27; H 2.76 1.78 0.18; C 0.50 -2.84 1.88; H 1.35 0.50 -3.14; C 0.27 3.53 0.52; C 2.34 0.55 -2.71; C -2.62 2.29 1.09; H 3.14 -1.53 1.17; H 0.44 -1.30 -3.51; C -2.57 2.16 -1.86; C 3.64 1.31 0.65; H 3.90 0.44 0.03; Si 3.09 0.61 2.36"}}, "cell 5": {"energy_above_the_free_gas_eV": {"r²SCAN+rVV10": -0.33, "rev-vdW-DF2": -0.34, "PBE0-D3(BJ)": -0.34, "r²SCAN": -0.08}, "r²SCAN+rVV10": {"zero-point_energy_above_the_free_gas's_eV": 0.01, "gas's_wavenumbers_per_cm": [10, 40, 40], "nearest_contacts_Å": "Kr···H 2.97, Kr···H 3.02, Kr···H 3.09, Kr···H 3.21, Kr···H 3.28, Kr···H 3.35", "gas's_Bader_charge": 0.0, "from_its_centre_to_the_untouched_film's_nearest_atom_Å": 2.97, "film's_largest_move_Å": "H 0.04", "film's_strain_energy_eV": 0.0, "film's_bonds_changed": "none", "film's_atoms_within_4_Å_of_that_centre": "H -1.40 2.62 -0.10; H 1.36 0.15 -2.69; H -1.00 -2.53 1.47; H -3.07 0.80 0.49; H 2.15 2.14 -1.24; H 2.26 2.24 1.04; H -0.78 -3.08 -1.29; H 1.71 -3.05 0.22; H 0.73 3.09 -1.74; N -1.90 3.01 0.69; H 1.88 1.01 3.02; N -1.63 1.53 3.04; H 1.92 -1.50 -2.96; H -3.18 -2.18 0.03; C 1.70 -0.55 -3.46; C 1.82 3.06 -1.76; H -3.06 -1.45 -2.12"}}}, "run_times": ["r²SCAN+rVV10 relaxation and vibrations of the free gas, in VASP (1 atoms): 47 s on 16 vCPUs (AMD EPYC).", "single points in r²SCAN+rVV10, then rev-vdW-DF2, then r²SCAN, then PBE0-D3(BJ), in VASP, 16 runs (1 to 141 atoms): 177 to 1,270 s each on 16 vCPUs (AMD EPYC, Intel Xeon).", "r²SCAN+rVV10 relaxation of the film alone, in VASP, 10 runs (140 atoms): 214 to 907 s each on 16 vCPUs (AMD EPYC, Intel Xeon).", "the search for sites and paths with the learned potential PET-MAD-S 1.6, 5 runs (141 atoms): 1,980 to 3,365 s each on 16 vCPUs (AMD EPYC).", "r²SCAN+rVV10 relaxation of the gas at a site, in VASP, 18 runs (141 atoms): 144 to 431 s each on 16 vCPUs (AMD EPYC, Intel Xeon).", "r²SCAN+rVV10 search for the saddle at a top, in VASP, 10 runs (141 atoms): 266 to 2,543 s each on 16 vCPUs (AMD EPYC, Intel Xeon).", "r²SCAN+rVV10 relaxations from both sides of the highest top, in VASP, 5 runs (141 atoms): 1,157 to 1,700 s each on 16 vCPUs (AMD EPYC, Intel Xeon).", "single points in r²SCAN+rVV10, in VASP, 10 runs (140 atoms): 171 to 328 s each on 16 vCPUs (AMD EPYC, Intel Xeon).", "r²SCAN+rVV10 vibrations of the gas in the held film, in VASP, 10 runs (141 atoms): 301 to 604 s each on 16 vCPUs (AMD EPYC, Intel Xeon)."]}